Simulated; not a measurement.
{"series": "on several surfaces: first InMe₃ binds at X–H and loses Me as CH₄; then H₂O replaces the grafted group's Me with OH, releasing CH₄ (twice); and in this step the grafted group loses OH as H₂O to another X–H", "what_changes": "the surface", "about": "These values are gathered from the members' own records, and the series may have further members that aren't given here. A pair of members is compared in the methods that have both. The methods disagree on it if two put it in opposite orders, each by more than any stated margin, and it's otherwise too close to tell if one is within that margin. Signs are counted likewise. A percentage is null where the mean size is within the margin. Agreement between methods doesn't show that they're right.", "quantities": [{"quantity": "the barrier from the lowest earlier minimum on the surface to the saddle, in eV", "methods_and_checks": [{"for": ["amorphous SiO₂ with 4.1 OH per nm²"], "about": "Plane-wave PAW DFT on slabs in VASP 6.6.1, with no zero-point terms. A learned potential proposed the structures, r²SCAN+rVV10 converged them, and any other method is a single point on those. This sort of step hasn't been checked against measurements. Where 17 of our saddles' energies from the gas were set against experiments, mostly for small molecules on silicon and metals, r²SCAN+rVV10 was off by 0.38 eV on average (70% of their mean size), and too low in 16. On the same structures the error was 0.30 eV (55%) in rev-vdW-DF2, 0.28 eV (51%) in RPBE. These checks, and any counts of repeated searches, are from calculations in our DFT code, another code. On our DFT code's structures for 81 cases, VASP's barriers and energies differed from that code's by a mean 0.016 eV in r²SCAN+rVV10 (1.4% of their mean size), by 0.009 eV or less in HSE06-D3(BJ) and RPBE (under 1%), and by 0.031 eV in rev-vdW-DF2 (3%). In the 38 quickest of 64 cases that were repeated whole, r²SCAN+rVV10's values differed by a median 0.013 eV (1%). But three of those searches ended with another path or site, and had values up to fourfold, or 1.5 eV, apart. RPBE has no dispersion term, so can put a state that dispersion binds, as it does a large adsorbed molecule, far too high. The methods' agreement is therefore also counted without it. A value “on a cluster” is a hybrid's on the slab, corrected to the named method on a cluster that is cut from it, and so isn't independent of that hybrid's."}, {"for": ["hydroxylated α-Al₂O₃(0001), with 15.3 bridging OH per nm²"], "about": "Plane-wave PAW DFT on slabs in VASP 6.6.1, with no zero-point terms. A learned potential proposed the structures, r²SCAN+rVV10 converged them, and any other method is a single point on those. This sort of step hasn't been checked against measurements. Where 17 of our saddles' energies from the gas were set against experiments, mostly for small molecules on silicon and metals, r²SCAN+rVV10 was off by 0.38 eV on average (70% of their mean size), and too low in 16. On the same structures the error was 0.30 eV (55%) in rev-vdW-DF2, 0.28 eV (51%) in RPBE. These checks, and any counts of repeated searches, are from calculations in our DFT code, another code. On our DFT code's structures for 81 cases, VASP's barriers and energies differed from that code's by a mean 0.016 eV in r²SCAN+rVV10 (1.4% of their mean size), by 0.009 eV or less in HSE06-D3(BJ) and RPBE (under 1%), and by 0.031 eV in rev-vdW-DF2 (3%). In the 38 quickest of 64 cases that were repeated whole, r²SCAN+rVV10's values differed by a median 0.013 eV (1%). But three of those searches ended with another path or site, and had values up to fourfold, or 1.5 eV, apart. RPBE has no dispersion term, so can put a state that dispersion binds, as it does a large adsorbed molecule, far too high. The methods' agreement is therefore also counted without it."}], "members": [{"member": "amorphous SiO₂ with 4.1 OH per nm²", "note": "Its first exchange was kept to paired silanols, and so may be at another site than that exchange's own record has. It lies at whichever site of one amorphous patch its own search chose, so a difference from another member can be that of their sites.", "r²SCAN+rVV10": 0.18, "CCSD(T) on a cluster": 0.33, "HSE06-D3(BJ)": 0.22, "rev-vdW-DF2": 0.16, "RPBE": 0.21, "ωB97M-V on a cluster": 0.32}, {"member": "hydroxylated α-Al₂O₃(0001), with 15.3 bridging OH per nm²", "r²SCAN+rVV10": 0.75, "HSE06-D3(BJ)": 0.78, "rev-vdW-DF2": 0.72, "RPBE": 0.77}], "agreement": {"margin": 0.03, "all methods but CCSD(T) on a cluster and RPBE and ωB97M-V on a cluster": {"on_each_member's_sign": {"agree": 2, "disagree": 0}, "on_each_pair's_order": {"agree": 1, "disagree": 0}}, "all methods": {"on_each_member's_sign": {"agree": 2, "disagree": 0}, "on_each_pair's_order": {"agree": 1, "disagree": 0}}, "HSE06-D3(BJ) against r²SCAN+rVV10": {"on_each_member's_sign": {"agree": 2, "disagree": 0}, "on_each_pair's_order": {"agree": 1, "disagree": 0}, "mean_difference": 0.035, "mean_absolute_difference_as_percent_of_the_mean_size": 7.5, "mean_absolute_difference_in_changes_between_members_as_percent_of_their_mean_size": 1.8}, "rev-vdW-DF2 against r²SCAN+rVV10": {"on_each_member's_sign": {"agree": 2, "disagree": 0}, "on_each_pair's_order": {"agree": 1, "disagree": 0}, "mean_difference": -0.025, "mean_absolute_difference_as_percent_of_the_mean_size": 5.4, "mean_absolute_difference_in_changes_between_members_as_percent_of_their_mean_size": 1.8}, "RPBE against r²SCAN+rVV10": {"on_each_member's_sign": {"agree": 2, "disagree": 0}, "on_each_pair's_order": {"agree": 1, "disagree": 0}, "mean_difference": 0.025, "mean_absolute_difference_as_percent_of_the_mean_size": 5.4, "mean_absolute_difference_in_changes_between_members_as_percent_of_their_mean_size": 1.8}}}, {"quantity": "the largest rise on the whole way from the reactants to the products, any desorption included, in eV", "methods_and_checks": [{"for": ["amorphous SiO₂ with 4.1 OH per nm²"], "about": "Plane-wave PAW DFT on slabs in VASP 6.6.1, with no zero-point terms. A learned potential proposed the structures, r²SCAN+rVV10 converged them, and any other method is a single point on those. This sort of step hasn't been checked against measurements. Where 17 of our saddles' energies from the gas were set against experiments, mostly for small molecules on silicon and metals, r²SCAN+rVV10 was off by 0.38 eV on average (70% of their mean size), and too low in 16. On the same structures the error was 0.30 eV (55%) in rev-vdW-DF2, 0.28 eV (51%) in RPBE. These checks, and any counts of repeated searches, are from calculations in our DFT code, another code. On our DFT code's structures for 81 cases, VASP's barriers and energies differed from that code's by a mean 0.016 eV in r²SCAN+rVV10 (1.4% of their mean size), by 0.009 eV or less in HSE06-D3(BJ) and RPBE (under 1%), and by 0.031 eV in rev-vdW-DF2 (3%). In the 38 quickest of 64 cases that were repeated whole, r²SCAN+rVV10's values differed by a median 0.013 eV (1%). But three of those searches ended with another path or site, and had values up to fourfold, or 1.5 eV, apart. RPBE has no dispersion term, so can put a state that dispersion binds, as it does a large adsorbed molecule, far too high. The methods' agreement is therefore also counted without it. A value “on a cluster” is a hybrid's on the slab, corrected to the named method on a cluster that is cut from it, and so isn't independent of that hybrid's."}, {"for": ["hydroxylated α-Al₂O₃(0001), with 15.3 bridging OH per nm²"], "about": "Plane-wave PAW DFT on slabs in VASP 6.6.1, with no zero-point terms. A learned potential proposed the structures, r²SCAN+rVV10 converged them, and any other method is a single point on those. This sort of step hasn't been checked against measurements. Where 17 of our saddles' energies from the gas were set against experiments, mostly for small molecules on silicon and metals, r²SCAN+rVV10 was off by 0.38 eV on average (70% of their mean size), and too low in 16. On the same structures the error was 0.30 eV (55%) in rev-vdW-DF2, 0.28 eV (51%) in RPBE. These checks, and any counts of repeated searches, are from calculations in our DFT code, another code. On our DFT code's structures for 81 cases, VASP's barriers and energies differed from that code's by a mean 0.016 eV in r²SCAN+rVV10 (1.4% of their mean size), by 0.009 eV or less in HSE06-D3(BJ) and RPBE (under 1%), and by 0.031 eV in rev-vdW-DF2 (3%). In the 38 quickest of 64 cases that were repeated whole, r²SCAN+rVV10's values differed by a median 0.013 eV (1%). But three of those searches ended with another path or site, and had values up to fourfold, or 1.5 eV, apart. RPBE has no dispersion term, so can put a state that dispersion binds, as it does a large adsorbed molecule, far too high. The methods' agreement is therefore also counted without it."}], "members": [{"member": "amorphous SiO₂ with 4.1 OH per nm²", "note": "Its first exchange was kept to paired silanols, and so may be at another site than that exchange's own record has. It lies at whichever site of one amorphous patch its own search chose, so a difference from another member can be that of their sites.", "r²SCAN+rVV10": 1.0, "CCSD(T) on a cluster": 0.95, "HSE06-D3(BJ)": 0.98, "rev-vdW-DF2": 0.94, "RPBE": 0.8, "ωB97M-V on a cluster": 0.96}, {"member": "hydroxylated α-Al₂O₃(0001), with 15.3 bridging OH per nm²", "r²SCAN+rVV10": 1.43, "HSE06-D3(BJ)": 1.32, "rev-vdW-DF2": 1.25, "RPBE": 0.84}], "agreement": {"margin": 0.03, "all methods but CCSD(T) on a cluster and RPBE and ωB97M-V on a cluster": {"on_each_member's_sign": {"agree": 2, "disagree": 0}, "on_each_pair's_order": {"agree": 1, "disagree": 0}}, "all methods": {"on_each_member's_sign": {"agree": 2, "disagree": 0}, "on_each_pair's_order": {"agree": 1, "disagree": 0}}, "HSE06-D3(BJ) against r²SCAN+rVV10": {"on_each_member's_sign": {"agree": 2, "disagree": 0}, "on_each_pair's_order": {"agree": 1, "disagree": 0}, "mean_difference": -0.065, "mean_absolute_difference_as_percent_of_the_mean_size": 5.3, "mean_absolute_difference_in_changes_between_members_as_percent_of_their_mean_size": 20.9}, "rev-vdW-DF2 against r²SCAN+rVV10": {"on_each_member's_sign": {"agree": 2, "disagree": 0}, "on_each_pair's_order": {"agree": 1, "disagree": 0}, "mean_difference": -0.12, "mean_absolute_difference_as_percent_of_the_mean_size": 9.9, "mean_absolute_difference_in_changes_between_members_as_percent_of_their_mean_size": 27.9}, "RPBE against r²SCAN+rVV10": {"on_each_member's_sign": {"agree": 2, "disagree": 0}, "on_each_pair's_order": {"agree": 1, "disagree": 0}, "mean_difference": -0.395, "mean_absolute_difference_as_percent_of_the_mean_size": 32.5, "mean_absolute_difference_in_changes_between_members_as_percent_of_their_mean_size": 90.7}}}, {"quantity": "the reaction energy, in eV", "methods_and_checks": [{"for": ["amorphous SiO₂ with 4.1 OH per nm²"], "about": "Plane-wave PAW DFT on slabs in VASP 6.6.1, with no zero-point terms. A learned potential proposed the structures, r²SCAN+rVV10 converged them, and any other method is a single point on those. This sort of step hasn't been checked against measurements. Where 17 of our saddles' energies from the gas were set against experiments, mostly for small molecules on silicon and metals, r²SCAN+rVV10 was off by 0.38 eV on average (70% of their mean size), and too low in 16. On the same structures the error was 0.30 eV (55%) in rev-vdW-DF2, 0.28 eV (51%) in RPBE. These checks, and any counts of repeated searches, are from calculations in our DFT code, another code. On our DFT code's structures for 81 cases, VASP's barriers and energies differed from that code's by a mean 0.016 eV in r²SCAN+rVV10 (1.4% of their mean size), by 0.009 eV or less in HSE06-D3(BJ) and RPBE (under 1%), and by 0.031 eV in rev-vdW-DF2 (3%). In the 38 quickest of 64 cases that were repeated whole, r²SCAN+rVV10's values differed by a median 0.013 eV (1%). But three of those searches ended with another path or site, and had values up to fourfold, or 1.5 eV, apart. RPBE has no dispersion term, so can put a state that dispersion binds, as it does a large adsorbed molecule, far too high. The methods' agreement is therefore also counted without it. A value “on a cluster” is a hybrid's on the slab, corrected to the named method on a cluster that is cut from it, and so isn't independent of that hybrid's."}, {"for": ["hydroxylated α-Al₂O₃(0001), with 15.3 bridging OH per nm²"], "about": "Plane-wave PAW DFT on slabs in VASP 6.6.1, with no zero-point terms. A learned potential proposed the structures, r²SCAN+rVV10 converged them, and any other method is a single point on those. This sort of step hasn't been checked against measurements. Where 17 of our saddles' energies from the gas were set against experiments, mostly for small molecules on silicon and metals, r²SCAN+rVV10 was off by 0.38 eV on average (70% of their mean size), and too low in 16. On the same structures the error was 0.30 eV (55%) in rev-vdW-DF2, 0.28 eV (51%) in RPBE. These checks, and any counts of repeated searches, are from calculations in our DFT code, another code. On our DFT code's structures for 81 cases, VASP's barriers and energies differed from that code's by a mean 0.016 eV in r²SCAN+rVV10 (1.4% of their mean size), by 0.009 eV or less in HSE06-D3(BJ) and RPBE (under 1%), and by 0.031 eV in rev-vdW-DF2 (3%). In the 38 quickest of 64 cases that were repeated whole, r²SCAN+rVV10's values differed by a median 0.013 eV (1%). But three of those searches ended with another path or site, and had values up to fourfold, or 1.5 eV, apart. RPBE has no dispersion term, so can put a state that dispersion binds, as it does a large adsorbed molecule, far too high. The methods' agreement is therefore also counted without it."}], "members": [{"member": "amorphous SiO₂ with 4.1 OH per nm²", "note": "Its first exchange was kept to paired silanols, and so may be at another site than that exchange's own record has. It lies at whichever site of one amorphous patch its own search chose, so a difference from another member can be that of their sites.", "r²SCAN+rVV10": 0.89, "HSE06-D3(BJ)": 0.89, "rev-vdW-DF2": 0.86, "RPBE": 0.73}, {"member": "hydroxylated α-Al₂O₃(0001), with 15.3 bridging OH per nm²", "r²SCAN+rVV10": 0.99, "HSE06-D3(BJ)": 0.85, "rev-vdW-DF2": 1.0, "RPBE": 0.77}], "agreement": {"margin": 0.03, "all methods but RPBE": {"on_each_member's_sign": {"agree": 2, "disagree": 0}, "on_each_pair's_order": {"agree": 0, "disagree": 1}}, "all methods": {"on_each_member's_sign": {"agree": 2, "disagree": 0}, "on_each_pair's_order": {"agree": 0, "disagree": 1}}, "HSE06-D3(BJ) against r²SCAN+rVV10": {"on_each_member's_sign": {"agree": 2, "disagree": 0}, "on_each_pair's_order": {"agree": 0, "disagree": 1}, "mean_difference": -0.07, "mean_absolute_difference_as_percent_of_the_mean_size": 7.4, "mean_absolute_difference_in_changes_between_members_as_percent_of_their_mean_size": 140.0}, "rev-vdW-DF2 against r²SCAN+rVV10": {"on_each_member's_sign": {"agree": 2, "disagree": 0}, "on_each_pair's_order": {"agree": 1, "disagree": 0}, "mean_difference": -0.01, "mean_absolute_difference_as_percent_of_the_mean_size": 2.1, "mean_absolute_difference_in_changes_between_members_as_percent_of_their_mean_size": 40.0}, "RPBE against r²SCAN+rVV10": {"on_each_member's_sign": {"agree": 2, "disagree": 0}, "on_each_pair's_order": {"agree": 1, "disagree": 0}, "mean_difference": -0.19, "mean_absolute_difference_as_percent_of_the_mean_size": 20.2, "mean_absolute_difference_in_changes_between_members_as_percent_of_their_mean_size": 60.0}}}]}